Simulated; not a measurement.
{"formula": "PtHg4", "space_group": "Im-3m", "property": "surface energy and work function", "of": {"face": "(1 1 0)", "termination": "half a plane of Hg, with PtHg2 at 2.22 Å beneath it as cut"}, "method": {"name": "r²SCAN on a slab", "program": "dft", "known_error": "In our r²SCAN tests, work functions were 0.2 eV too low on average and up to 0.7 (37 faces of 16 crystals), and five elements' mean surface energies within 21% of measurement; compounds' are untested."}, "notes": ["The surface stress is rough: in our test on one face of a metal, it went from 0.8 to 1.9 N/m with the mesh and the thickness.", "The cut leaves half of one plane on each side, and a face that ends in a whole plane can have very different values.", "The cut breaks 21.5 Hg–Hg (3.14 Å) and 7.2 Pt–Hg (2.72 Å) bonds per nm², for the two new faces together.", "The slab is bare and stoichiometric. A learned potential (PET-OMat) chose its cut and starting positions, from which r²SCAN relaxed it. A reconstruction may have been missed, and no other thickness was tried.", "The values leave out spin–orbit coupling."], "caution": "Some of these results are doubtful; see the notes after them.", "values": {"surface_energy_J_per_m2": 0.68, "work_function_eV": 3.99, "tensile_surface_stress_averaged_over_directions_N_per_m": 0.2, "outer_atoms_move_out_from_slab_middle_A": {"Hg": 0.42}}, "structure": {"cell": {"a": 6.284}, "sites": [["Pt", "2a", 0, 0, 0], ["Hg", "8c", 0.25, 0.25, 0.25]], "relaxed_in": "r²SCAN", "starting_structure": "a measured one from the Crystallography Open Database", "slab": {"atoms": 15, "thickness_A": 13.3, "surface_cell": {"a": 5.44, "b": 5.44, "gamma": 109.5}}}, "ground_state": {"method": "r²SCAN", "program": "dft", "energy_above_hull_meV_per_atom": 0, "magnetic_order": "none"}, "notes_on_the_results": {"notes": ["Relaxing moves Hg atoms by up to 1.4 Å, so the values are of a face that has rearranged, and may no longer end as it was cut."]}, "run_times": {"this_property": ["The learned potential PET-OMat, first guess at the structure, which DFT may not use (5 atoms): 7 s on 4 vCPUs (AMD EPYC).", "The learned potential PET-OMat, screening and relaxations of candidate slabs, 3 runs (at most 112 atoms): from 30 s (1 face) to 3.5 min (7 faces) on 16 vCPUs, summing to 6.7 min.", "r²SCAN relaxation in a fixed cell, 4 runs (cell with vacuum): from 31 s (15 atoms, 49 k-points, 5 steps) to 3.9 min (30 atoms, 35 k-points, 9 steps) on 16 vCPUs (Intel Xeon), summing to 7.8 min.", "r²SCAN single point, 6 runs: from 24 s (10 atoms, 1,029 k-points) to 3.1 min (50 atoms, 49 k-points, cell with vacuum) on 16 vCPUs (Intel Xeon), summing to 9.2 min.", "r²SCAN single point, 2 runs (5 atoms): 53 s (1,500 k-points) and 59 s (1,701 k-points) on 4 vCPUs (Intel Xeon).", "Together these used 6.4 vCPU-hours.", "These runs were for 4 cuts of its faces together."]}}